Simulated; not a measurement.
{"formula": "SrCaAu10", "space_group": "Pmmm", "property": "electric field gradients and quadrupole couplings", "method": {"name": "r²SCAN", "program": "dft", "known_error": "These runs use's own PAW data, which differ from the ground state's."}, "notes": ["The gradients are for atoms at rest. Vzz is the tensor's principal value of largest size. A coupling is the size of eQVzz/h, for the isotope's tabulated quadrupole moment Q (Stone, IAEA, INDC(NDS)-0833, 2021). A site's number counts its element's sites in the structure's order.", "Spin–orbit coupling is left out, which can move the gradients at and beside Au. In our tests it moved some heavy elements' by next to nothing, and Bi's in Bi₂Se₃ by over half."], "caution": "Some of these results are doubtful; see the notes after them.", "structure": {"cell": {"a": 4.64, "b": 5.595, "c": 9.698}, "sites": [["Sr", "1a", 0, 0, 0], ["Ca", "1g", 0, 0.5, 0.5], ["Au", "1d", 0.5, 0, 0.5], ["Au", "1f", 0.5, 0.5, 0], ["Au", "2q", 0, 0, 0.3385], ["Au", "2r", 0, 0.5, 0.1743], ["Au", "4v", 0.5, 0.2498, 0.2506]], "relaxed_in": "r²SCAN", "starting_structure": "a calculated one from the Alexandria database"}, "values": {"sites": {"Sr": {"Vzz_1e21_V_per_m2": 5.3, "asymmetry": 0.07, "isotope": "87Sr", "quadrupole_coupling_size_MHz": 39.1, "highest_NQR_line_MHz": 6.51}, "Ca": {"Vzz_1e21_V_per_m2": 2.76, "asymmetry": 0.04, "isotope": "43Ca", "quadrupole_coupling_size_MHz": 2.72, "highest_NQR_line_MHz": 0.583}, "Au1": {"Vzz_1e21_V_per_m2": 23.3, "asymmetry": 0.67, "Vzz_axis": "along b", "isotope": "197Au", "quadrupole_coupling_size_MHz": 308, "highest_NQR_line_MHz": 165}, "Au2": {"Vzz_1e21_V_per_m2": -22.4, "asymmetry": 0.95, "Vzz_axis": "along c", "isotope": "197Au", "quadrupole_coupling_size_MHz": 296, "highest_NQR_line_MHz": 169}, "Au3": {"Vzz_1e21_V_per_m2": -23.5, "asymmetry": 0.09, "Vzz_axis": "along a", "isotope": "197Au", "quadrupole_coupling_size_MHz": 311, "highest_NQR_line_MHz": 156}, "Au4": {"Vzz_1e21_V_per_m2": -25.2, "asymmetry": 0.17, "Vzz_axis": "along a", "isotope": "197Au", "quadrupole_coupling_size_MHz": 334, "highest_NQR_line_MHz": 168}, "Au5": {"Vzz_1e21_V_per_m2": 23.0, "asymmetry": 0.79, "Vzz_axis": "at 60° to its shortest bond (to Au)", "isotope": "197Au", "quadrupole_coupling_size_MHz": 304, "highest_NQR_line_MHz": 167}}}, "ground_state": {"method": "r²SCAN", "program": "dft", "energy_above_hull_meV_per_atom": 3, "magnetic_order": "none"}, "notes_on_the_results": {"notes": ["By Löwdin's projections in the DFT code, Au1's d orbitals hold 9.74 electrons, and dxy + dx²−y² − (dxz + dyz)/2 − dz² is −0.04, with z along the axis of Vzz; Au3's d orbitals hold 9.74 electrons, and dxy + dx²−y² − (dxz + dyz)/2 − dz² is +0.03, with z along the axis of Vzz; Au4's d orbitals hold 9.74 electrons, and dxy + dx²−y² − (dxz + dyz)/2 − dz² is +0.03, with z along the axis of Vzz. These counts move charge from anions to cations, so they compare only between sites with like neighbours, and to about 0.03 electron. A positive imbalance makes Vzz more positive, but uneven p orbitals, which aren't counted, often outweigh it.", "The gradient at Au1, Au2, Au3, Au4 and Au5 is less sure than the known error says. Those of linear gold(I) were 11 to 38% too small, and those of square-planar gold(III) up to 1.9 mm/s off, most of all where the measured one is near zero.", "At Sr and Ca, a coarser mesh of k-points may change the gradient by up to a quarter, or by 0.04 × 10²¹ V/m² where it is small.", "Where the asymmetry is near 1, Vzz's sign and axis say little."]}, "run_times": {"this_property": ["r²SCAN single point with electric field gradients (12 atoms, 770 k-points): 2.3 min on 4 vCPUs (Intel Xeon).", "r²SCAN single point with electric field gradients on a coarser k-mesh as a check (12 atoms, 378 k-points): 36 s on 4 vCPUs (Intel Xeon).", "r²SCAN single point (12 atoms, 378 k-points): 17 s on 16 vCPUs (AMD EPYC).", "Together these used 16 vCPU-minutes."]}}